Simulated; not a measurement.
{"film": "amorphous In–Ga–Zn oxide (In:Ga:Zn = 3:2:1)", "defect": "one H in an oxygen vacancy", "method": "Plane-wave PAW DFT in VASP 6.6.1, with the potentials In_d, Ga_d_GW, Zn, O and H, at 450 eV, in a periodic amorphous cell of about 72 metal atoms, made self-consistent at the one k-point (¼, ¼, ¼). Each run begins with a rough one in PBEsol, which in a charged cell gives a BRMIX warning, as it starts from neutral atoms. Every run is a single point at a structure that r²SCAN relaxed in our DFT code, in a cell that a learned potential had quenched. A defect's structure is a minimum from a search about one site. It needn't be the lowest there, nor its charge the stable one. The cell has one defect for about 100 O, and a uniform background cancels any charge. Its O are matched to the perfect film's by the least movement, which also names any vacant site, and a distance from the defect is from the nearest of that site and its H. r²SCAN and LAK are meta-GGAs, and HSE06 is a screened hybrid. A shift is a core electron's binding energy, as XPS sees it, less its element's mean in the perfect cell. An initial-state shift has no hole, and is that of the depth of r²SCAN's 1s level, for the metals too. A shift with the hole comes from the cost in total energy of taking an electron from one atom's O 1s, In 3d, Ga 2p or Zn 2p shell and out of the cell, while the valence electrons relax, without spin, and the atoms and the other core electrons are held. That cost less the 1s level's depth is set against its mean over eight O, or two atoms of that metal, drawn at random from the perfect cell, and the difference is added to the initial-state shift. A defect's cell is aligned with the perfect one on the levels of the half of the atoms that lie furthest from the defect. The atoms described are any hydroxyl's O, the nearest metal to any H on metal and, where electrons are trapped, the nearby metal or pair of metals whose spheres gain most s electrons in r²SCAN. Beside an H, those must also match the metals that hold the electrons in our DFT code. If that leaves no O or no metal, the most changed one is added, which is that within 4 Å whose 1s level the defect moves most, up or down. In, Ga and Zn count as bonded to O within 2.65, 2.35 and 2.5 Å, and to H within 2.45, 2.2 and 2.25, and H to O within 1.3.", "film's_making": "The film is modelled by 8 cubic, periodic and stoichiometric cells of 174 atoms, with no surface and no hydrogen of their own. A learned potential cooled each from a melt, at 10 K/ps from 1,900 to 700 K, at no pressure. r²SCAN relaxed the cells to zero pressure, though a cube keeps a shear stress of about 1 GPa, and aged them: it put a vacancy (neutral, and +2) or a proton at each O, or a hydride beside each metal atom, relaxed, undid that and relaxed again, and kept any form that was over 0.04 eV lower with no O–O or metal–metal bond. A wider search can still find lower ones. A sputtered or ALD film isn't made so, and its structure may differ.", "known_errors": "An initial-state shift can have the wrong sign beside a defect: in our first 450 or so defects, r²SCAN's hole added 0.4 to 1.0 eV at a hydroxyl, and took 0.3 to 1.0 eV from a metal with trapped electrons, 0.2 ± 0.1 from a hydride's metal and 0.1 ± 0.2 from an O beside a vacancy. Beside a charged defect that was alone, with no free carriers, the shifts would be roughly 0.2 eV higher for each positive charge and lower for each negative one, which can be 100% of them, and that isn't added. The few drawn atoms leave the zero of the shifts with a hole unsure by about 0.04 eV, or 8% of a shift of 0.5 eV. In five defects' cells, a cutoff of 600 eV or four k-points moved r²SCAN's shifts by at most 0.01 eV, or 2% of their mean size. Between gases, such shifts were within about 5% of those of PySCF with all electrons, though each metal had only two or three gases. No larger cell was tried, and no second code has repeated a film.", "lab_check": "Against hydroxyls' measured O 1s shifts in eight crystalline hydroxides and oxyhydroxides, r²SCAN's were 14% (0.16 eV) off on average, mostly too small, which passes our bar of 25%. LAK's and HSE06's were 12% off. In amorphous InGaZnO₄, ZnGa₂O₄ and ZnAl₂O₄, seven separations of O 1s from a metal's line, less the same in that metal's own oxide, were 92% (0.23 eV) off in r²SCAN, which misses that bar, though the sources themselves scatter by 0.1 to 0.3 eV. The shifts of metal–metal bonds in GaSe and InSe had the right sign and were 33% too small, but are too few for a test. No shift at a vacancy or a hydride was checked.", "series": "XPS shifts: single H atoms in oxygen vacancies in amorphous In–Ga–Zn oxide (In:Ga:Zn = 3:2:1)", "cell": {"name": "cell 3, site 141", "atoms_with_no_defect": "In36 Ga24 Zn12 O102", "side_Å": 12.99, "film's_density_g/cm³": 6.15}, "charge": "+1", "hydrogen_is": "H on metal", "metals_about_the_vacant_site_in_the_perfect_film": "In2GaZn", "atoms_within_4_Å_of_the_defect_or_described_below,_by_their_numbers_in_this_cell,_xyz_in_Å": "the vacant site: 0.12 0.18 0.51; H 173: 0.00 0.00 0.00; Ga 53: 1.34 0.28 -0.94; Zn 67: -1.95 0.14 0.10; In 26: 0.79 -1.72 1.53; O 159: -0.11 -0.36 2.85; O 145: 2.48 -0.63 0.32; O 161: -1.78 -1.00 -1.51; In 16: 0.30 1.71 2.76; O 97: 1.75 2.06 -0.69; O 100: -0.19 1.37 -2.44; O 163: -1.95 2.16 0.06; O 148: 2.32 1.53 2.06; O 143: 1.75 -0.62 -2.47; O 137: -1.19 -2.64 1.16; In 11: -0.27 2.99 -0.86; O 111: 1.10 -2.95 -0.33; O 86: -2.88 -0.42 1.74; Ga 48: -1.63 0.30 -2.86; O 96: 0.58 3.41 1.44; O 131: -1.78 1.99 3.10; Ga 58: 2.43 3.04 0.91; In 21: -1.03 -3.50 -0.77; In 23: -2.17 0.02 3.74", "atoms": [{"line": "O 1s of atom 145", "is": "the most changed O within 4 Å", "neighbours_(and_how_many_O_each_metal_has)": "Ga at 1.89 Å (4 O), Ga at 1.93 Å (3 O), Zn at 2.02 Å (5 O), In at 2.35 Å (5 O)", "from_the_defect_Å": 2.51, "in_the_perfect_film": "Ga at 1.85 Å (4 O), Ga at 1.88 Å (4 O), Zn at 1.96 Å (5 O), In at 2.52 Å (6 O)", "moved_from_there_Å": 0.17, "initial-state_shift_in_r²SCAN_eV": 0.45, "of_which_the_change_from_the_perfect_film_eV": 0.36, "shift_with_the_hole_eV": {"r²SCAN": 0.44, "LAK": 0.43, "HSE06": 0.45}}, {"line": "Ga 2p of atom 53", "is": "the nearest metal to an H on metal", "neighbours": "O at 1.81, 1.85 and 1.93 Å; H at 1.66 Å; nearest metal In at 3.16 Å", "from_the_defect_Å": 1.66, "in_the_perfect_film": "O at 1.83, 1.84, 1.88 and 1.89 Å; nearest metal In at 3.15 Å", "moved_from_there_Å": 0.14, "initial-state_shift_in_r²SCAN_eV": 0.4, "of_which_the_change_from_the_perfect_film_eV": 0.39, "shift_with_the_hole_eV": {"r²SCAN": 0.21, "LAK": 0.24, "HSE06": 0.23}}], "other_atoms_within_4_Å": {"columns": "the atom (and its neighbours), its distance from the defect in Å, its initial-state shift in r²SCAN, and the change in that from the perfect film, in eV", "rows": ["Zn 67 (4 O and 1 H, was 4 O) 1.96 0.82 0.68", "In 26 (5 O and 1 H, was 6 O) 2.26 0.67 0.29", "O 159 (In3, was In4) 2.41 -0.06 0.18", "O 161 (InGaZn) 2.54 0.35 0.05", "In 16 (5 O, was 6 O) 2.73 0.31 0.00", "O 97 (In2Ga2) 2.76 0.53 0.14", "O 100 (In2Ga) 2.80 0.08 0.16", "O 163 (In3Zn) 2.90 0.63 0.22", "O 148 (In2Ga) 3.02 0.00 0.09", "O 143 (InGa2) 3.09 0.20 0.11", "O 137 (In2Ga) 3.12 0.39 0.03", "In 11 (6 O) 3.12 0.69 0.10", "O 111 (In4Zn) 3.16 0.22 0.04", "O 86 (InGaZn2) 3.29 0.56 0.05", "Ga 48 (4 O) 3.31 0.00 0.10", "O 96 (In2Ga2) 3.39 0.72 0.12", "O 131 (In3) 3.69 0.03 0.09", "Ga 58 (5 O) 3.70 -0.01 0.03", "In 21 (5 O) 3.73 -0.03 -0.04", "In 23 (6 O) 3.96 0.20 0.02"]}, "initial-state_shifts_in_r²SCAN_of_the_cell's_101_O": {"mean_change_from_the_perfect_film_of_the_13_within_4_Å_eV": 0.13, "greatest_eV": {"here": 0.73, "at_the_same_sites_in_the_perfect_film": 0.74}, "number_over_+0.8_eV": {"here": 0, "at_the_same_sites_in_the_perfect_film": 0}}, "rough_addition_to_the_shifts_beside_the_defect_if_it_were_alone,_with_no_background_or_free_carriers,_as_a_point_charge_in_the_film's_calculated_static_permittivity_eV": 0.18, "mean_seconds_for_one_hole_on_16_vCPUs,_with_the_last_two_starting_from_r²SCAN's_orbitals": {"the start in PBEsol": 275, "r²SCAN": 444, "LAK": 617, "HSE06": 3106}, "run_times": ["r²SCAN ground state, with core levels and field gradients, in VASP, 2 runs (174 atoms): 646 to 928 s each on 16 vCPUs (AMD EPYC).", "single points with a core hole in r²SCAN, then LAK, then HSE06, in VASP, 2 runs (174 atoms): 3,967 to 4,920 s each on 16 vCPUs (AMD EPYC).", "LAK ground state, with core levels and field gradients, in VASP (174 atoms): 735 s on 16 vCPUs (AMD EPYC).", "HSE06 ground state, with core levels and field gradients, in VASP (174 atoms): 2,644 s on 16 vCPUs (Intel Xeon)."]}